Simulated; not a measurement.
{"formula": "SrRh4Ge6", "space_group": "I-42m", "property": "relaxed structure and formation energy", "method": {"name": "r²SCAN", "program": "dft", "known_error": "On alloys and other crystals with few anions or none in our tests, it missed measured formation enthalpies by 0.05 eV per atom and volumes by 1.5% on average. Its competing phases and elements may have used any of our builds. Put on one zero, their energies agreed within 0.13 meV per atom in nine of ten, but about one magnetic run in fifty ended in another state."}, "notes": ["A learned potential took the relaxation's first steps, and DFT finished it. No distortion of lower symmetry was looked for, except any that an order of spins or orbitals brings, so the crystal may be unstable against one.", "The hull is built from a list of measured and predicted phases of these elements, in the same method. Most of those were relaxed by a learned potential and then loosely by DFT, which in a few left the potential's cell as it was.", "In our tests the cohesive energies of 22 transition metals missed by 0.4 eV per atom on average, and a compound carries its elements' errors in proportion.", "The states at the Fermi level are averaged over about 0.1 eV.", "A label such as Ge1 counts that element's sites, in the structure's order.", "The formation energy is relative to fcc Sr (ferromagnetic in r²SCAN, unlike the real metal; the moments lower that metal by about 8 meV per Sr atom), fcc Rh and diamond Ge.", "Our list of phases has no other structure of this formula, so none was compared."], "values": {"formation_energy_eV_per_atom": -0.554, "energy_above_hull_meV_per_atom": 35, "cohesive_energy_eV_per_atom": 4.81, "band_gap_eV": 0.0, "states_at_fermi_level_per_eV_per_atom": 0.2, "unenhanced_sommerfeld_coefficient_mJ_per_K2_per_mol_of_atoms": 0.47, "density_g_per_cm3": 7.89, "volume_Å3_per_atom": 17.88, "magnetic_order": "none", "dimensions_of_bonding": 3, "is_polar": false, "nearest_neighbours_Å": {"Rh–Ge": 2.4, "Sr–Rh": 3.14}, "neighbours": {"Sr": "4 Rh at 3.14 Å and 12 Ge (4 at 3.20, 4 at 3.31 and 4 at 3.50 Å)", "Rh": "6 Ge at 2.40 to 2.57 Å, 2 Rh at 2.82 Å and 1 Sr at 3.14 Å", "Ge1": "4 Rh at 2.57 Å, 4 Ge at 3.00 Å and 2 Sr at 3.31 Å", "Ge2": "4 Rh (1 at 2.40, 2 at 2.51 and 1 at 2.53 Å), 3 Ge (2 at 3.00 and 1 at 3.29 Å) and 2 Sr at 3.20 and 3.50 Å"}, "lowest_mixture_of_other_formulas": [{"formula": "SrRh2Ge2", "space_group": "I4/mmm", "share_of_atoms": 0.455, "formation_energy_eV_per_atom": -0.85, "structure_is_from": "the Materials Project"}, {"formula": "RhGe", "space_group": "Pnma", "share_of_atoms": 0.364, "formation_energy_eV_per_atom": -0.558, "structure_is_from": "the Materials Project"}, {"formula": "Ge", "share_of_atoms": 0.182}], "energy_above_that_mixture_meV_per_atom": 35}, "structure": {"cell": {"a": 6.625, "c": 8.964}, "sites": [["Sr", "2a", 0, 0, 0], ["Rh", "8i", 0.1755, 0.1755, 0.4109], ["Ge", "4c", 0, 0.5, 0], ["Ge", "8i", 0.1755, 0.1755, 0.6937]], "relaxed_in": "r²SCAN", "before_relaxation": {"source": "a calculated one from the Open Quantum Materials Database", "space_group": "I-42m", "cell": {"a": 6.672, "c": 9.041}, "sites": [["Sr", "2a", 0, 0, 0], ["Rh", "8i", 0.1766, 0.1766, 0.4119], ["Ge", "4c", 0, 0.5, 0], ["Ge", "8i", 0.1732, 0.1732, 0.6955]]}}, "notes_on_the_results": {"notes": ["The relaxed crystal is itself among the listed phases, one from OQMD.", "No lower state came from starting with parallel spins."]}, "run_times": {"relaxation_and_ground_state": ["The learned potential PET-MAD, first guess at the structure, which DFT may not use (11 atoms): 12 s on 4 vCPUs (AMD EPYC).", "r²SCAN single point, 5 runs (11 atoms): from 13 s (192 k-points, light settings) to 36 s (8×8×8 k-mesh) on 4 vCPUs, summing to 1.9 min.", "r²SCAN relaxation (11 atoms, 192 k-points, 5 steps): 35 s on 4 vCPUs (Intel Xeon 6975P-C).", "r²SCAN single point with band energies (11 atoms, 6×6×6 k-mesh, bands at 106 k-points): 76 s on 4 vCPUs (Intel Xeon Platinum 8124M).", "Together these used 16 vCPU-minutes."]}}